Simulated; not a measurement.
{"material": "amorphous Ta₀.₆Ge₀.₄O₂.₃ on Ge", "family": "amorphous insulators on silicon, germanium and other cubic channels", "design": {"channel": "Ge", "host": "Ta", "guest": "Ge", "share": 0.4, "nitrogen": 0}, "what": "one cell of amorphous Ta₀.₆Ge₀.₄O₂.₃", "formula": "Ta18Ge12O69", "method": "Quenched from the melt with the learned potential PET-MAD, which also gave the vibrations, and relaxed with its cell in r²SCAN (our DFT code). The gap with vibrations is from one snapshot, so its difference from the gap at rest is noisy. A gap is at Γ. It passes over one filled level for every 20 anions, and up to as many empty ones that are spread over fewer than ten atoms. The optical permittivity is from r²SCAN in VASP.", "check_against_measurements": {"summary": "This method failed its check, against internal photoemission from one group on 12 channels and photoemission from seven groups on silicon. Between channels, a change in the insulator's conduction edge over the channel's valence edge was 0.68 eV off (root mean square), where 0.5 was allowed and predicting no change gives 0.70. A change of insulator was 0.69 eV off for electrons, against 0.64, and 0.87 for holes, against 0.92. Without silica, both were about twice as far off as predicting no change. Against internal photoemission, the conduction edges of insulators other than silica lay 0.5 eV too low on silicon, on average, and 0.5 eV too high on germanium. Barriers for holes were 0.7 eV too high on average, and Al₂O₃'s and HfO₂'s on silicon 0.9 to 2.3 eV too high. Nine of the alloy channels weren't compared, SiGe among them. The channel's gap, which the barrier for electrons subtracts, is unchecked, as are the density, the permittivity and the bonds.", "properties": {}}, "caveats": ["By our own rule, a cell is partly crystallised if its cations' strongest Bragg peak is over half a perfect crystal's. Glassy ones have 0.15 to 0.4 of it, and some lie between.", "The hybrid's gaps of these glasses can miss those of real films by about 2 eV either way. Silica's is 9.9 eV against a measured 8.9 (Afanas'ev and Stesmans, 2000)."], "quench_ps": 14.4, "partly_crystallised": false, "density_g_cm3": 5.662, "optical_permittivity_zz": 3.356, "gap_ev": {"r2scan": 4.141, "hse06": 5.271, "dielectric_dependent_pbe0": 6.51, "dielectric_dependent_pbe0_with_vibrations": 6.119}, "cations": {"Ge": {"anions_around": 4.167, "median_bond_angstrom": 1.751}, "Ta": {"anions_around": 5.222, "median_bond_angstrom": 1.927}}, "largest_force_left_ev_angstrom": 0.032, "structure_from_learned_potential": {"lattice_angstrom": [[11.495, 0.0, 0.0], [0.0, 11.495, 0.0], [0.0, 0.0, 11.495]], "sites_fractional": [["O", 0.8877, 0.7084, 0.4014], ["Ge", 0.7355, 0.9651, 0.5745], ["Ta", 0.1634, 0.6597, 0.4886], ["Ge", 0.6148, 0.6809, 0.2924], ["O", 0.8293, 0.9724, 0.3201], ["O", 0.9667, 0.8464, 0.2197], ["O", 0.2797, 0.5178, 0.4902], ["Ge", 0.1798, 0.0495, 0.4291], ["Ge", 0.5501, 0.2905, 0.5089], ["O", 0.1056, 0.5142, 0.0317], ["O", 0.1878, 0.7743, 0.1936], ["O", 0.6489, 0.8605, 0.6443], ["Ta", 0.3658, 0.1203, 0.0584], ["Ta", 0.1122, 0.6253, 0.9172], ["O", 0.9552, 0.5728, 0.1861], ["O", 0.9012, 0.1432, 0.1229], ["O", 0.4481, 0.2406, 0.9929], ["O", 0.7761, 0.3647, 0.7251], ["Ta", 0.3225, 0.8425, 0.2688], ["O", 0.3945, 0.8586, 0.7876], ["Ta", 0.869, 0.4719, 0.8336], ["Ge", 0.8954, 0.5801, 0.4786], ["O", 0.7904, 0.5693, 0.5874], ["O", 0.7846, 0.1873, 0.8972], ["O", 0.773, 0.0622, 0.6874], ["O", 0.332, 0.9938, 0.9585], ["O", 0.2135, 0.1628, 0.047], ["O", 0.3882, 0.8271, 0.1196], ["O", 0.1726, 0.5185, 0.8038], ["Ta", 0.8047, 0.5192, 0.1517], ["O", 0.02, 0.7381, 0.0024], ["O", 0.7121, 0.7351, 0.9418], ["Ta", 0.9454, 0.8695, 0.3867], ["O", 0.73, 0.5827, 0.2879], ["O", 0.796, 0.964, 0.0135], ["O", 0.5461, 0.6415, 0.6309], ["O", 0.5387, 0.4117, 0.7178], ["Ta", 0.3916, 0.8138, 0.9487], ["O", 0.8444, 0.46, 0.9889], ["O", 0.0321, 0.5908, 0.5521], ["O", 0.6033, 0.4326, 0.4983], ["O", 0.6752, 0.0979, 0.2205], ["Ta", 0.1521, 0.0514, 0.9121], ["O", 0.2092, 0.2008, 0.425], ["O", 0.6506, 0.2174, 0.5892], ["O", 0.1694, 0.1953, 0.8218], ["Ge", 0.5513, 0.7797, 0.5618], ["O", 0.8876, 0.2045, 0.3517], ["O", 0.4053, 0.2929, 0.5685], ["Ge", 0.07, 0.8281, 0.114], ["O", 0.0991, 0.7952, 0.4322], ["O", 0.6441, 0.0157, 0.4589], ["Ta", 0.2869, 0.8807, 0.6647], ["O", 0.3225, 0.3588, 0.8174], ["O", 0.1458, 0.5723, 0.3335], ["O", 0.6472, 0.7905, 0.1882], ["O", 0.6663, 0.5695, 0.0773], ["O", 0.9894, 0.0735, 0.8972], ["O", 0.4708, 0.9139, 0.3233], ["Ta", 0.5543, 0.0579, 0.3249], ["O", 0.5678, 0.2058, 0.807], ["O", 0.9053, 0.4383, 0.4237], ["O", 0.3174, 0.7128, 0.3778], ["O", 0.2472, 0.9815, 0.3089], ["O", 0.4847, 0.6006, 0.2715], ["Ta", 0.716, 0.2072, 0.7441], ["Ta", 0.6787, 0.8549, 0.0389], ["Ta", 0.4753, 0.341, 0.8575], ["O", 0.9637, 0.6023, 0.8262], ["O", 0.6163, 0.7466, 0.4282], ["Ge", 0.8282, 0.104, 0.2514], ["O", 0.4346, 0.0975, 0.2019], ["O", 0.1158, 0.9522, 0.0417], ["Ge", 0.6173, 0.5986, 0.9357], ["O", 0.2651, 0.5162, 0.1726], ["Ge", 0.927, 0.3437, 0.3073], ["O", 0.9954, 0.3667, 0.8111], ["Ge", 0.1028, 0.5105, 0.1912], ["O", 0.0626, 0.3672, 0.2404], ["O", 0.4182, 0.8489, 0.5614], ["Ta", 0.6431, 0.513, 0.6429], ["O", 0.7043, 0.5546, 0.8103], ["O", 0.3553, 0.3818, 0.343], ["O", 0.81, 0.3686, 0.2077], ["O", 0.1836, 0.9508, 0.784], ["O", 0.2478, 0.7265, 0.9318], ["O", 0.545, 0.9134, 0.98], ["Ta", 0.1582, 0.3534, 0.772], ["O", 0.0368, 0.0133, 0.4126], ["O", 0.532, 0.4641, 0.9404], ["O", 0.4902, 0.6863, 0.932], ["Ta", 0.3342, 0.5445, 0.3145], ["Ta", 0.2772, 0.3381, 0.4848], ["Ge", 0.868, 0.0952, 0.9822], ["O", 0.8631, 0.9, 0.5314], ["O", 0.1641, 0.3486, 0.6106], ["O", 0.2442, 0.0019, 0.5588], ["O", 0.2181, 0.7376, 0.6297], ["O", 0.5177, 0.2057, 0.388]]}, "structure_after_r2scan": {"lattice_angstrom": [[11.708, -0.255, -0.01], [-0.255, 11.369, -0.119], [-0.01, -0.119, 11.536]], "sites_fractional": [["O", 0.8881, 0.7045, 0.4031], ["Ge", 0.736, 0.9717, 0.5656], ["Ta", 0.1614, 0.6598, 0.4858], ["Ge", 0.6078, 0.6792, 0.2897], ["O", 0.8337, 0.9624, 0.3093], ["O", 0.9776, 0.8434, 0.2227], ["O", 0.2752, 0.5168, 0.4865], ["Ge", 0.1828, 0.0435, 0.4332], ["Ge", 0.5534, 0.2918, 0.5117], ["O", 0.1016, 0.5188, 0.0349], ["O", 0.1884, 0.7628, 0.1916], ["O", 0.6429, 0.873, 0.6374], ["Ta", 0.3696, 0.1259, 0.0608], ["Ta", 0.1152, 0.6275, 0.9198], ["O", 0.9519, 0.5704, 0.1898], ["O", 0.8997, 0.1487, 0.1223], ["O", 0.4495, 0.2494, 0.9942], ["O", 0.7784, 0.3678, 0.7243], ["Ta", 0.3204, 0.8406, 0.2685], ["O", 0.3952, 0.8606, 0.7885], ["Ta", 0.8755, 0.4732, 0.8322], ["Ge", 0.8946, 0.5774, 0.481], ["O", 0.7965, 0.5738, 0.5944], ["O", 0.7994, 0.1883, 0.8908], ["O", 0.7789, 0.0707, 0.6777], ["O", 0.3369, 0.9998, 0.9565], ["O", 0.2201, 0.1644, 0.0501], ["O", 0.3848, 0.8335, 0.1194], ["O", 0.1812, 0.5152, 0.8134], ["Ta", 0.8013, 0.521, 0.1502], ["O", 0.0226, 0.7389, 0.0013], ["O", 0.7058, 0.7474, 0.9464], ["Ta", 0.9455, 0.8676, 0.3861], ["O", 0.7231, 0.5878, 0.2822], ["O", 0.7951, 0.9681, 0.0144], ["O", 0.5516, 0.645, 0.6359], ["O", 0.5455, 0.4093, 0.7159], ["Ta", 0.3959, 0.8198, 0.949], ["O", 0.8494, 0.466, 0.9869], ["O", 0.0321, 0.5842, 0.5471], ["O", 0.6125, 0.4346, 0.5021], ["O", 0.6748, 0.0766, 0.209], ["Ta", 0.1549, 0.0492, 0.918], ["O", 0.2123, 0.1963, 0.4264], ["O", 0.64, 0.2129, 0.5964], ["O", 0.1617, 0.1962, 0.8333], ["Ge", 0.5471, 0.78, 0.561], ["O", 0.8704, 0.2023, 0.3481], ["O", 0.4091, 0.2926, 0.5648], ["Ge", 0.077, 0.8253, 0.1165], ["O", 0.0964, 0.7924, 0.4337], ["O", 0.653, 0.0208, 0.4482], ["Ta", 0.2883, 0.8796, 0.6674], ["O", 0.3267, 0.3488, 0.8063], ["O", 0.1431, 0.5684, 0.3326], ["O", 0.6357, 0.7926, 0.1895], ["O", 0.6696, 0.5666, 0.0696], ["O", 0.9939, 0.0571, 0.907], ["O", 0.465, 0.9162, 0.3307], ["Ta", 0.5562, 0.0577, 0.3216], ["O", 0.5768, 0.2097, 0.8179], ["O", 0.8883, 0.4356, 0.4209], ["O", 0.313, 0.712, 0.376], ["O", 0.2442, 0.9769, 0.3103], ["O", 0.4759, 0.5998, 0.2661], ["Ta", 0.7179, 0.2091, 0.7444], ["Ta", 0.6717, 0.8661, 0.0461], ["Ta", 0.4761, 0.3413, 0.8535], ["O", 0.9744, 0.6044, 0.8204], ["O", 0.6081, 0.7427, 0.4281], ["Ge", 0.8246, 0.0947, 0.2441], ["O", 0.4392, 0.0968, 0.2011], ["O", 0.1302, 0.9512, 0.0506], ["Ge", 0.6176, 0.6065, 0.9345], ["O", 0.2552, 0.4984, 0.1752], ["Ge", 0.9114, 0.3426, 0.3022], ["O", 0.997, 0.3692, 0.8089], ["Ge", 0.0951, 0.5069, 0.1921], ["O", 0.0463, 0.3631, 0.2378], ["O", 0.4148, 0.8407, 0.5641], ["Ta", 0.6481, 0.5204, 0.6481], ["O", 0.7079, 0.5597, 0.8132], ["O", 0.3566, 0.3795, 0.3464], ["O", 0.7982, 0.3682, 0.2023], ["O", 0.1882, 0.9506, 0.787], ["O", 0.2499, 0.7308, 0.9344], ["O", 0.5441, 0.925, 0.984], ["Ta", 0.1601, 0.3515, 0.7752], ["O", 0.0392, 0.0114, 0.4223], ["O", 0.5228, 0.4747, 0.933], ["O", 0.4917, 0.6939, 0.9352], ["Ta", 0.3275, 0.5389, 0.3125], ["Ta", 0.2809, 0.3367, 0.4882], ["Ge", 0.873, 0.0973, 0.9798], ["O", 0.8566, 0.9015, 0.5237], ["O", 0.1698, 0.343, 0.615], ["O", 0.2494, 0.9983, 0.5596], ["O", 0.2135, 0.7353, 0.6327], ["O", 0.5301, 0.2093, 0.3846]]}, "run_times": ["r²SCAN and HSE06 on the channel's crystal in our DFT code (8 atoms): 44 s on 16 vCPUs (Intel Xeon).", "melt, quench and vibrations of the glass with PET-MAD, 6 runs (99 atoms): 1,919 to 2,270 s each on 4 vCPUs (AMD EPYC).", "r²SCAN relaxation of the glass in our DFT code, 6 runs (99 atoms): 188 to 647 s each on 16 vCPUs (AMD EPYC, Intel Xeon).", "levels of the glass in our DFT code, once with HSE06 and twice with dielectric-dependent PBE0, 6 runs (99 atoms): 262 to 554 s each on 16 vCPUs (AMD EPYC, Intel Xeon).", "melt and quench of the insulator on the channel with PET-MAD, 10 runs (236 atoms): 739 to 1,341 s each on 16 vCPUs (AMD EPYC, Intel Xeon).", "r²SCAN relaxation of the stack in our DFT code, 10 runs (236 atoms): 302 to 1,204 s each on 16 vCPUs (AMD EPYC, Intel Xeon)."]}